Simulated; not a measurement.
{"material": "amorphous In₅₃Zn₄₇ oxide", "family": "amorphous oxide semiconductors", "design": {"base": "Zn", "second": "In", "second_percent": 53, "third": null, "third_percent": 0, "fourth": null, "fourth_percent": 0}, "nominal_atomic_percent": {"In": 23.4, "O": 55.85, "Zn": 20.75}, "method": "One cell of this glass, which learned potentials quenched from the melt and DFT then relaxed. One cell's values scatter about the glass's. Springs kept the hot anions from pairing. So fast a quench leaves more disorder than a real glass has, and the composition may really crystallise or unmix. VASP then calculated the cells in r²SCAN+rVV10 at one k-point, without spin. A cell counts as relaxed if no force is over 0.15 eV/Å. A learned potential proposes how the ions follow a strain or a field, and directions in which it slides are pinned. That can leave one cell's modulus a fifth too high. The moduli are Voigt's averages, an upper bound. Neighbours are counted within 1.32 times the cation's usual distance to its three nearest anions, and their means are over the cations. The mean bond length averages each kind of bond's median. The formation energy is from the elements' crystals and molecules, whose runs had their own cutoff and k-meshes, with no correction. The electrons' responses are plain r²SCAN's. The spectrum is of independent electrons on a finer mesh, with the empty bands raised by HSE06's shift. Tauc's line is fitted where α is 30,000 to 200,000 per cm, and no gap is given where it ends well below the cells' lowest transitions. The index is at 633 nm, from ε∞ in a finite field, with that spectrum's dispersion.", "check_against_measurements": {"summary": "Against measurements on dense films and bulk glasses of oxides and oxynitrides, this method's mean error, and its root-mean-square error in a change, were: density 1% low and 5% (45 cases); Young's modulus 18% low and 21% (29 cases); index 1% high and 3% (34 cases); dielectric constant κ 3% low and 37% (76 cases); Tauc gap 13% low and 23% (31 cases, and 1 with no value). Over amorphous materials of all sorts, they were 1% high and 2% for 50 bond lengths, and 1% high and 13% for 53 coordination numbers. No formation energy or thermal conductivity was compared.", "properties": {"density": {"bar": "met", "least_change_taken_as_resolved": "12%"}, "Young's modulus": {"bar": "missed, with an error in a change of 21% (23% among films), against a bar of 11% and 64% for predicting no change", "least_change_taken_as_resolved": "26%"}, "refractive index": {"bar": "missed, with an error in a change of 4.1% among films, against a bar of 3.5% and 19% for predicting no change", "least_change_taken_as_resolved": "7%"}, "dielectric constant κ": {"bar": "missed, with an error in a change of 37% (45% among films), against a bar of 15% and 90% for predicting no change", "least_change_taken_as_resolved": "57%"}, "mean bond length": {"bar": "missed, with an error in a change of 2.7% among films, against a bar of 2% and 22% for predicting no change", "least_change_taken_as_resolved": "4%"}, "mean coordination number": {"bar": "missed, with an error in a change of 13% (15% among films), against a bar of 10% and 69% for predicting no change", "least_change_taken_as_resolved": "17%"}}}, "atoms_in_the_cell": {"In": 24, "O": 57, "Zn": 21}, "density_g_per_cm3": 6.484, "youngs_modulus_gpa": 117.952, "mean_coordination": 5.0, "mean_bond_length_angstrom": 2.09, "formation_energy_ev_per_atom": -1.687, "bulk_modulus_gpa": 129.724, "shear_modulus_gpa": 43.736, "failures": [], "structure_from_the_learned_potential": {"cubic_cell_side_angstrom": 10.903, "positions_angstrom": {"In": [[0.641, 6.27, 9.431], [10.177, 0.145, 7.619], [6.83, 4.77, 1.31], [1.545, 4.978, 4.022], [9.206, 8.68, 10.014], [8.881, 8.034, 6.891], [7.543, 2.33, 7.467], [4.801, 5.663, 3.886], [6.259, 7.88, 1.11], [10.847, 3.275, 8.347], [0.035, 0.804, 10.713], [1.238, 9.039, 10.896], [6.16, 10.739, 2.927], [8.342, 5.372, 9.042], [5.376, 2.649, 10.254], [0.005, 3.873, 0.747], [9.155, 5.796, 3.452], [6.446, 10.309, 9.36], [3.802, 2.816, 2.567], [2.581, 6.003, 6.789], [0.629, 8.686, 4.58], [3.416, 6.111, 0.855], [3.823, 0.867, 7.913], [3.54, 0.427, 4.783]], "O": [[10.621, 1.973, 1.708], [2.129, 7.752, 1.482], [4.608, 7.374, 10.484], [7.37, 6.373, 2.531], [7.756, 1.13, 3.51], [9.997, 9.982, 0.628], [6.106, 0.767, 7.655], [5.688, 8.883, 7.882], [8.959, 1.312, 6.199], [1.751, 10.808, 1.004], [9.718, 7.106, 8.574], [10.179, 7.765, 3.168], [10.832, 9.166, 6.522], [2.603, 9.381, 4.089], [8.514, 6.62, 5.228], [8.55, 9.776, 8.301], [1.989, 7.954, 9.253], [3.713, 2.12, 0.622], [8.437, 3.461, 1.052], [7.136, 6.124, 10.593], [4.16, 10.483, 9.583], [9.05, 3.953, 7.237], [1.318, 4.918, 7.981], [9.461, 1.618, 9.198], [4.563, 5.481, 7.831], [3.674, 2.116, 6.169], [3.464, 4.8, 5.293], [5.042, 1.495, 3.577], [7.302, 9.019, 10.704], [7.087, 3.488, 9.203], [0.692, 1.692, 7.242], [7.338, 6.423, 7.544], [5.495, 7.194, 5.123], [10.652, 7.424, 0.091], [3.265, 7.908, 7.024], [6.446, 3.542, 6.03], [0.952, 2.59, 10.176], [2.799, 10.5, 6.673], [4.952, 4.569, 0.204], [7.408, 9.07, 2.685], [1.836, 5.054, 10.871], [3.931, 2.791, 8.77], [4.677, 7.088, 2.34], [10.095, 4.644, 9.877], [3.047, 4.784, 2.597], [5.234, 10.037, 4.838], [5.703, 4.001, 2.979], [1.395, 6.754, 5.064], [0.02, 5.137, 2.436], [4.768, 9.873, 1.614], [6.632, 1.072, 10.726], [0.538, 10.25, 9.188], [0.561, 3.641, 5.16], [8.612, 3.787, 4.044], [2.244, 1.701, 3.674], [7.932, 9.37, 5.52], [10.508, 10.449, 3.689]], "Zn": [[0.409, 6.97, 1.83], [3.973, 8.495, 8.978], [6.613, 2.717, 4.227], [0.898, 0.687, 2.711], [5.56, 7.067, 7.12], [7.168, 7.918, 4.29], [8.879, 0.006, 4.724], [4.576, 3.765, 6.795], [9.333, 9.394, 2.345], [8.182, 2.235, 10.478], [2.671, 3.424, 10.1], [9.717, 3.04, 5.502], [8.94, 2.384, 2.624], [1.648, 9.194, 7.633], [7.682, 5.089, 6.117], [3.477, 8.734, 2.494], [1.795, 2.382, 5.81], [5.419, 5.819, 9.551], [6.36, 10.081, 6.446], [3.664, 0.158, 0.496], [3.968, 8.608, 5.398]]}}, "structure_relaxed_by_dft": {"cubic_cell_side_angstrom": 10.889, "positions_angstrom": {"In": [[0.634, 6.256, 9.424], [10.163, 0.138, 7.603], [6.831, 4.768, 1.314], [1.544, 4.976, 4.024], [9.184, 8.657, 10.004], [8.866, 8.017, 6.88], [7.532, 2.331, 7.468], [4.801, 5.652, 3.883], [6.242, 7.879, 1.104], [10.828, 3.268, 8.323], [0.046, 0.804, 10.7], [1.245, 9.02, 10.876], [6.156, 10.727, 2.903], [8.326, 5.364, 9.033], [5.357, 2.647, 10.249], [10.885, 3.869, 0.748], [9.144, 5.787, 3.458], [6.438, 10.3, 9.341], [3.794, 2.823, 2.556], [2.586, 5.987, 6.796], [0.631, 8.683, 4.576], [3.41, 6.102, 0.855], [3.797, 0.861, 7.899], [3.543, 0.43, 4.769]], "O": [[10.621, 1.97, 1.705], [2.13, 7.745, 1.479], [4.606, 7.36, 10.472], [7.356, 6.367, 2.547], [7.744, 1.123, 3.492], [9.966, 9.986, 0.617], [6.096, 0.777, 7.65], [5.693, 8.882, 7.869], [8.939, 1.315, 6.191], [1.75, 10.787, 1.004], [9.712, 7.094, 8.559], [10.16, 7.753, 3.178], [10.816, 9.151, 6.518], [2.601, 9.381, 4.083], [8.51, 6.604, 5.233], [8.54, 9.761, 8.287], [1.99, 7.922, 9.242], [3.692, 2.123, 0.615], [8.44, 3.461, 1.052], [7.141, 6.127, 10.594], [4.14, 10.466, 9.563], [9.028, 3.954, 7.238], [1.331, 4.895, 7.986], [9.44, 1.612, 9.171], [4.553, 5.468, 7.83], [3.67, 2.103, 6.151], [3.459, 4.792, 5.287], [5.026, 1.484, 3.545], [7.286, 9.007, 10.679], [7.064, 3.485, 9.206], [0.696, 1.676, 7.228], [7.322, 6.417, 7.548], [5.492, 7.177, 5.118], [10.638, 7.422, 0.101], [3.277, 7.887, 7.018], [6.436, 3.533, 6.021], [0.942, 2.586, 10.149], [2.793, 10.471, 6.647], [4.949, 4.567, 0.214], [7.395, 9.06, 2.663], [1.821, 5.051, 10.866], [3.926, 2.785, 8.751], [4.672, 7.076, 2.342], [10.079, 4.64, 9.864], [3.036, 4.785, 2.591], [5.239, 10.026, 4.819], [5.697, 3.992, 2.973], [1.397, 6.756, 5.069], [0.015, 5.127, 2.441], [4.778, 9.846, 1.59], [6.614, 1.067, 10.726], [0.55, 10.235, 9.172], [0.548, 3.663, 5.179], [8.594, 3.777, 4.026], [2.235, 1.721, 3.679], [7.929, 9.35, 5.505], [10.498, 10.435, 3.691]], "Zn": [[0.413, 6.963, 1.844], [3.975, 8.474, 8.961], [6.61, 2.709, 4.214], [0.908, 0.681, 2.718], [5.549, 7.06, 7.111], [7.157, 7.906, 4.27], [8.866, 0.01, 4.719], [4.57, 3.747, 6.794], [9.321, 9.389, 2.337], [8.173, 2.225, 10.471], [2.649, 3.443, 10.048], [9.689, 3.045, 5.486], [8.942, 2.365, 2.618], [1.652, 9.168, 7.626], [7.647, 5.089, 6.108], [3.476, 8.727, 2.496], [1.783, 2.372, 5.786], [5.422, 5.801, 9.538], [6.363, 10.079, 6.427], [3.66, 0.16, 0.497], [3.972, 8.605, 5.4]]}}, "run_times": ["melt and quench on the learned potential PET-MAD-S 1.6 (with VASP's single points, to correct its pressure), 4 runs (102 to 104 atoms): 2,368 to 4,742 s each on 16 vCPUs (AMD EPYC, Intel Xeon).", "r²SCAN+rVV10 relaxation in VASP, 6 runs (102 to 104 atoms): 780 to 2,290 s each on 16 vCPUs (AMD EPYC, Intel Xeon).", "r²SCAN response to a field in VASP, 4 runs (102 to 104 atoms): 1,815 to 3,767 s each on 16 vCPUs (AMD EPYC, Intel Xeon).", "r²SCAN+rVV10 force constants in VASP, 4 runs (102 to 104 atoms): 1,419 to 2,734 s each on 16 vCPUs (AMD EPYC, Intel Xeon).", "r²SCAN+rVV10 elastic constants in VASP, 6 runs (102 to 104 atoms): 2,547 to 9,538 s each on 16 vCPUs (AMD EPYC, Intel Xeon).", "HSE06 levels in VASP, 4 runs (102 to 104 atoms): 287 to 375 s each on 16 vCPUs (AMD EPYC, Intel Xeon).", "r²SCAN optical spectrum in VASP, 4 runs (102 to 104 atoms): 1,595 to 5,193 s each on 16 vCPUs (AMD EPYC, Intel Xeon).", "melt and quench on the learned potential PET-MAD-S 1.6, 2 runs (102 atoms): 9,605 to 13,929 s each on 4 vCPUs (AMD EPYC)."]}